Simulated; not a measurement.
{"property": "binding energies and charge levels of a defect pair", "host": "germanium", "formula": "Ge", "space_group": "Fd-3m", "defect": "Bi on a site of Ge next to N on a site of Ge", "symbol": "Bi_Ge–N_Ge", "method": "The defects' values and the gaps are calculated by DFT, and not measured. The main ones are the hybrid HSE06's, with r²SCAN's beside them where those were obtained. The program is the DFT code, a plane-wave PAW code, at 420 eV, with one mean-value k-point in each supercell. In every functional the cell is held at r²SCAN's lattice, and the host's sites and the distances between them are r²SCAN's. At each charge r²SCAN relaxed many starts in the small cell (sites, bonds made or broken, spins and random moves), and the best of those in the main cell. HSE06 then relaxed the best few at the charges that might be stable, with further starts where a carrier might settle on one atom. In the main cell the lowest states' energies add r²SCAN's change from that k-point to a 2×2×2 mesh. Charged cells have Kumagai and Oba's correction (Phys. Rev. B 89, 195205), by our own code, with the static permittivity. Band edges are the perfect crystal's in the same functional, a hybrid's from a coarse mesh plus r²SCAN's change to a fine one, and they aren't shifted to the measured gap. As a check of the size, r²SCAN's lowest structures were relaxed again in the large cell. There is no spin–orbit coupling, dispersion term or vibrational energy. Each run's spin is collinear and fixed. Open shells with no net spin were tried only on dangling bonds in a covalent crystal, or where some moments had turned over by themselves. Holes on separate anions were mostly tried only with parallel spins, so their net spin is undecided.", "known_error": "Against 60 measured levels of pairs, most of them in Si and none a deep one in an oxide, this method's HSE06 missed by 0.09 eV on average and by at most 0.42, so close levels or spins may be in the wrong order, and 14 of the 60 came out metastable or at or beyond a band's edge. Against 18 measured binding energies HSE06 missed by 0.21 eV on average and by at most 0.74, nearly always binding too strongly. Other functionals' values weren't checked against measurements. Levels in wide-gap oxides and nitrides are probably less sure, since they move with the share of exact exchange. The large cell moved about 95% of r²SCAN's levels and bindings by 0.09 eV or less, though it tends to move a layered host's further. Searching 61 defects again, with three times the random moves, found a lower state in HSE06 for 5 of them, by 0.2 to 0.5 eV, and at 7 of 183 stable charges.", "definitions": "The two parts are nearest neighbours of their kinds of site, and an interstitial lies beside its partner or on an atom beside it. A binding energy is the separate parts' energy less the pair's, so it's positive where they attract. At a fixed charge the parts share it in the cheapest way that their counted states allow, which may leave a hole (h⁺) or an electron (e⁻) to the crystal. At a given Fermi level each has its own stable charge, and electrons come and go at that level. A neutral defect is the lowest of its neutral state and its charged ones with their carriers given to the crystal, at the band's edge or self-trapped. Each charge has the lowest sites, shape and spin that were found for it, so a level may join states on unlike sites. Levels are thermodynamic. Stable charges, structures and unlabelled values are HSE06's. A level at or just beyond an edge is of a localised state, and may lie inside the real gap, above all where HSE06's is too narrow. Another functional's values are for the same charges, from its own valence band, and may lie outside its own gap. They're left out where no such state was obtained in it, or its lowest isn't counted. A state isn't counted if a carrier has over 30% of its weight spread on the far half of the atoms, so shallow, hydrogen-like levels are missing, and such a donor or acceptor shows as charged across the gap. Nor is one in which the host breaks down at an extreme charge, by joining its anions with more holes than the parts bring or by further atoms leaving their sites, though most that have a milder charge's shape do count, as do most pairs with v_O at +2. Such states weren't searched in full. A state's energy is its cell's less the perfect cell's, with its electrons exchanged at the valence band's top and no reservoir for its atoms. Its nearest atoms are in Å from its middle. An atom's moment is the spin in its share of the cell, which can be a neighbour's dangling bond's. A small v is a vacancy.", "notes_with_values_in_HSE06_unless_they_name_another_method": [], "band_gap_eV": {"HSE06": 0.75, "r2SCAN": 0.35}, "binding_energies": {"at_fixed_charge": [{"reaction": "Bi_Ge(+1) + N_Ge(-1) → Bi_Ge–N_Ge(0)", "binding_eV": {"HSE06": 1.4, "r2SCAN": 1.37, "r2SCAN_in_the_large_cell": 1.38}}], "by_fermi_level_in_HSE06": [{"fermi_level": "the valence band's top", "reaction": "Bi_Ge(+1) + N_Ge(+1) + 2 e⁻ → Bi_Ge–N_Ge(0)", "binding_eV": {"HSE06": 0.71}}, {"fermi_level": "mid-gap", "reaction": "Bi_Ge(+1) + N_Ge(0) + e⁻ → Bi_Ge–N_Ge(0)", "binding_eV": {"HSE06": 1.39}}, {"fermi_level": "the conduction band's bottom", "reaction": "Bi_Ge(+1) + N_Ge(-1) → Bi_Ge–N_Ge(0)", "binding_eV": {"HSE06": 1.4}}], "between_neutral_defects_in_HSE06": {"binding_eV": {"HSE06": 1.77}, "with_their_carriers_in_the_crystal": ["Bi_Ge(+1)"]}}, "stable_charges_in_HSE06": [0], "charge_transition_levels": [], "parts_alone": {"Bi_Ge": {"stable_charges_in_HSE06": [1], "charge_transition_levels": []}, "N_Ge": {"stable_charges_in_HSE06": [1, 0, -1], "charge_transition_levels": [{"transition": "(+1/0)", "above_valence_band_eV": {"HSE06": 0.31, "r2SCAN": 0.06, "r2SCAN_in_the_large_cell": 0.13}, "below_conduction_band_in_HSE06_eV": 0.44}, {"transition": "(0/-1)", "above_valence_band_eV": {"HSE06": 0.38, "r2SCAN": 0.24, "r2SCAN_in_the_large_cell": 0.22}, "below_conduction_band_in_HSE06_eV": 0.37}]}}, "states": [{"method": "HSE06, with r²SCAN's change to the finer mesh in its energy", "charge": 0, "stable_for_fermi_levels_eV": [0.0, 0.75], "net_spin_μB": 0, "structure": "One Bi lies on a 4-fold site of Ge, with 3 Ge at 2.69 to 2.70 Å and 1 N at 3.02 Å. One N lies 0.85 Å from a 4-fold site of Ge, with 3 Ge at 1.94 to 1.95 Å. Those two atoms are 3.02 Å apart.", "energy_eV": {"HSE06": -4189.761}, "of_which_Kumagai_Oba_correction_eV": 0, "nearest_atoms": ["Bi 0.88 -0.87 0.87", "N -0.88 0.87 -0.87", "Ge -1.71 1.71 0.67", "Ge -1.71 -0.67 -1.71", "Ge 0.67 1.70 -1.70", "Ge 2.56 0.36 2.57", "Ge 2.56 -2.57 -0.36", "Ge -0.36 -2.56 2.56", "Ge -3.25 3.25 -0.44", "Ge -3.25 0.44 -3.25", "Ge -0.44 3.25 -3.25"], "next_state_found": {"method": "HSE06", "higher_by_eV": {"HSE06": 0.5}, "net_spin_μB": 0, "structure": "One Ge lies between the sites, with 1 N at 1.91 Å and 5 Ge at 2.55 to 3.26 Å. One Bi lies 0.37 Å from a 4-fold site of Ge, with 4 Ge at 2.70 to 3.30 Å and 1 N at 3.30 Å. One N lies 0.78 Å from a 4-fold site of Ge, with 3 Ge at 1.91 to 1.93 Å. A 4-fold site of Ge is empty, 1.39 Å from the Ge, 2.09 Å from the Bi and 2.49 Å from the N."}}, {"method": "HSE06", "charge": -1, "stable_for_fermi_levels_eV": null, "net_spin_μB": 1, "structure": "One N lies 0.94 Å from a 4-fold site of Ge, with 3 Ge at 1.90 to 2.04 Å. One Bi lies 0.36 Å from a 4-fold site of Ge, with 4 Ge at 2.69 to 3.36 Å and 1 N at 3.03 Å. Those two atoms are 3.03 Å apart. Its largest moments, in μB, are 0.16 on Ge and 0.11 on N.", "energy_eV": {"HSE06": -4188.713}, "of_which_Kumagai_Oba_correction_eV": 0.062}, {"method": "HSE06, with r²SCAN's change to the finer mesh in its energy", "charge": -2, "stable_for_fermi_levels_eV": null, "net_spin_μB": 0, "structure": "One N lies between the sites, with 2 Ge at 1.82 Å and 1 Bi at 2.50 Å. One Bi lies 0.64 Å from a 4-fold site of Ge, with 1 N at 2.50 Å and 6 Ge at 2.75 to 3.54 Å. A 4-fold site of Ge is empty, 1.25 Å from the N and 1.83 Å from the Bi. Those two atoms are 2.50 Å apart.", "energy_eV": {"HSE06": -4187.801}, "of_which_Kumagai_Oba_correction_eV": 0.267}], "search": {"charges_tried": [-4, -3, -2, -1, 0, 1, 2, 3, 4], "r2SCAN_relaxations_in_the_small_cell": 560, "r2SCAN_relaxations_in_the_main_cell": 44, "HSE06_relaxations": 7}, "host_crystal": {"lattice": "relaxed in r²SCAN", "primitive_cell_Å": ["0.0000 2.8377 -2.8377", "-2.8373 -2.8377 0.0000", "0.0000 2.8377 2.8377"], "atoms_Å": ["Ge -2.1280 0.7094 -2.1283", "Ge -0.7093 2.1283 2.1283"], "static_permittivity_in_r2SCAN_xx_yy_zz": [17.6, 17.6, 17.6], "supercells": {"small": {"atoms": 64, "nearest_image_Å": 11.3}, "main": {"atoms": 216, "nearest_image_Å": 17.0, "matrix": [[3, 6, 3], [3, 0, 3], [3, 0, -3]], "k_point": [0.23, -0.23, -0.25]}, "large": {"atoms": 440, "nearest_image_Å": 23.7}}}, "run_times": ["search of many r²SCAN relaxations, four at a time, in the small cell, 13 runs (64 atoms): 1,277 to 3,538 s each on 16 vCPUs (AMD EPYC).", "r²SCAN relaxation, in the main cell: 79 s on 32 vCPUs (AMD EPYC).", "r²SCAN relaxation, in the main cell, 44 runs: 7 to 27 s each on one H100.", "HSE06 band edges, in the primitive cell (2 atoms): 10 s on 32 vCPUs (AMD EPYC).", "r²SCAN band edges, in the primitive cell, 2 runs (2 atoms): 6 to 20 s each on 32 vCPUs (AMD EPYC).", "HSE06 relaxation, in the main cell, 8 runs: 16 to 78 s each on one H100.", "r²SCAN single point, in the main cell on 2×2×2 k-points: 239 s on 32 vCPUs (AMD EPYC).", "r²SCAN single point, in the main cell on 2×2×2 k-points, 8 runs: 11 to 22 s each on one H100.", "r²SCAN single point, in the main cell, 3 runs: 5 to 8 s each on one H100.", "r²SCAN relaxation, in the large cell, 2 runs: 14 to 21 s each on one H100."]}